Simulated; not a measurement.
{"series": "Guests put into the same voids of amorphous Ir₄₅Ta₅₅", "what_changes": "the guest", "about": "These values are gathered from the members' own records, and the series may have further members that aren't given here. A pair of members is compared in the methods that have both. The methods disagree on it if two put it in opposite orders, each by more than any stated margin, and it's otherwise too close to tell if one is within that margin. Signs are counted likewise. A percentage is null where the mean size is within the margin. Agreement between methods doesn't show that they're right.", "quantities": [{"quantity": "the mean solution energy of an extra atom that was put into a void, against its element, in eV", "methods_and_checks": ["Plane-wave PAW DFT, on paths that a learned potential proposed, in cells of 100 to 120 atoms that learned potentials quenched. The other methods are single points on them, and PBEsol's and RPBE's are scaled to their own volumes. This missed its check. In 16 scored cases in glasses of metals alone, the main method's mean barrier was on average 48% from the measured activation energy of diffusion (Hahn et al., 1987; Dörner and Mehrer, 1991; Sharma et al., 1994; Faupel et al., 2003; Rigoni et al., 2024), and too low in all, where our mark was 20%. So these single hops' barriers and rates shouldn't be taken for those of long-range diffusion. Changes between guests in one glass were off by a mean of 0.18 eV, or 65% of their measured size, and 8 of the 8 over 0.3 eV had the right sign. Ag's mean barrier in CuZr was 32% over a doubtful measurement that we had set aside beforehand. No solution energy was checked. Sites differ, so in nitrides and carbides a case's mean solution energy has a standard error of about 0.24 eV (34% of its typical size), and its mean barrier one of 0.23 eV (18%). In other hosts those are 0.16 eV (26%) and 0.18 eV (16%)."], "members": [{"member": "Li", "note": "Its record has doubts on 1 of 6 places.", "r²SCAN": 0.36, "PBEsol": 0.31, "RPBE": 0.38}, {"member": "Be", "r²SCAN": -0.77, "PBEsol": -0.82, "RPBE": -0.74}, {"member": "Na", "note": "In 3 of 6 places it took a host atom's site.", "r²SCAN": 2.61, "PBEsol": 2.6, "RPBE": 2.68}, {"member": "Mg", "note": "In 2 of 6 places it took a host atom's site.", "r²SCAN": 0.91, "PBEsol": 0.88, "RPBE": 0.91}, {"member": "Al", "note": "In 2 of 6 places it took a host atom's site.", "r²SCAN": -0.54, "PBEsol": -0.57, "RPBE": -0.49}, {"member": "Si", "r²SCAN": -0.97, "PBEsol": -1.18, "RPBE": -0.91}, {"member": "P", "r²SCAN": -1.21, "PBEsol": -1.42, "RPBE": -1.05}, {"member": "K", "note": "In 2 of 6 places it took a host atom's site.", "r²SCAN": 5.0, "PBEsol": 4.79, "RPBE": 5.09}, {"member": "Ti", "note": "In 2 of 6 places it took a host atom's site.", "r²SCAN": -0.15, "PBEsol": -0.3, "RPBE": -0.12}, {"member": "V", "note": "In 2 of 6 places it took a host atom's site.", "r²SCAN": 0.1, "PBEsol": -0.02, "RPBE": 0.1}, {"member": "Cr"}, {"member": "Mn"}, {"member": "Fe"}, {"member": "Co"}, {"member": "Ni"}, {"member": "Zn", "note": "In 2 of 6 places it took a host atom's site. Its record has doubts on 1 of 6 places.", "r²SCAN": 0.2, "PBEsol": 0.12, "RPBE": 0.28}, {"member": "Ga", "note": "In 2 of 6 places it took a host atom's site.", "r²SCAN": -0.23, "PBEsol": -0.35, "RPBE": -0.12}, {"member": "Ge", "note": "In 2 of 6 places it took a host atom's site. Its record has doubts on 1 of 6 places.", "r²SCAN": -0.11, "PBEsol": -0.39, "RPBE": -0.07}, {"member": "Y", "note": "In 5 of 6 places it took a host atom's site. Its record has doubts on 1 of 6 places.", "r²SCAN": 1.1, "PBEsol": 0.81, "RPBE": 1.02}, {"member": "Zr", "note": "In 1 of 6 places it took a host atom's site.", "PBEsol": 0.16, "RPBE": 0.35}, {"member": "Nb", "note": "In 3 of 6 places it took a host atom's site.", "r²SCAN": 0.46, "PBEsol": 0.2, "RPBE": 0.39}, {"member": "Mo", "note": "In 2 of 6 places it took a host atom's site.", "r²SCAN": 0.66, "PBEsol": 0.29, "RPBE": 0.51}, {"member": "Ru", "note": "In 2 of 6 places it took a host atom's site.", "r²SCAN": -0.02, "PBEsol": -0.08, "RPBE": -0.04}, {"member": "Rh", "note": "In 2 of 6 places it took a host atom's site.", "r²SCAN": -0.58, "PBEsol": -0.69, "RPBE": -0.59}, {"member": "Pd", "note": "In 3 of 6 places it took a host atom's site.", "r²SCAN": -0.02, "PBEsol": -0.3, "RPBE": -0.12}, {"member": "Ag", "note": "In 2 of 6 places it took a host atom's site. Its record has doubts on 1 of 6 places.", "r²SCAN": 1.27, "PBEsol": 0.98, "RPBE": 1.19}, {"member": "In", "note": "In 2 of 6 places it took a host atom's site.", "r²SCAN": 1.19, "PBEsol": 1.06, "RPBE": 1.35}, {"member": "Sn", "note": "In 2 of 6 places it took a host atom's site. Its record has doubts on 1 of 6 places.", "r²SCAN": 0.84, "PBEsol": 0.67, "RPBE": 0.91}, {"member": "Sb", "note": "In 2 of 6 places it took a host atom's site.", "r²SCAN": 0.97, "RPBE": 0.95}, {"member": "La", "note": "In 3 of 6 places it took a host atom's site. Its record has doubts on 2 of 6 places.", "r²SCAN": 2.04, "PBEsol": 1.57, "RPBE": 1.87}, {"member": "Hf", "note": "In 1 of 6 places it took a host atom's site.", "r²SCAN": 0.33, "PBEsol": 0.2, "RPBE": 0.36}, {"member": "Ta", "note": "In 2 of 6 places it took a host atom's site. Its record has doubts on 1 of 6 places.", "r²SCAN": 0.5, "PBEsol": 0.35, "RPBE": 0.45}, {"member": "W", "note": "In 2 of 6 places it took a host atom's site.", "r²SCAN": 0.84, "PBEsol": 0.49, "RPBE": 0.7}, {"member": "Re", "note": "In 2 of 6 places it took a host atom's site.", "PBEsol": 0.48, "RPBE": 0.55}, {"member": "Ir", "note": "In 3 of 6 places it took a host atom's site.", "r²SCAN": -0.72, "PBEsol": -0.74, "RPBE": -0.69}, {"member": "Pt", "note": "In 2 of 6 places it took a host atom's site.", "r²SCAN": -0.74, "PBEsol": -0.84, "RPBE": -0.72}, {"member": "Au", "note": "In 2 of 6 places it took a host atom's site.", "r²SCAN": 0.59, "PBEsol": 0.31, "RPBE": 0.52}, {"member": "Bi", "note": "In 3 of 6 places it took a host atom's site.", "r²SCAN": 2.37, "PBEsol": 1.99, "RPBE": 2.31}]}, {"quantity": "the mean barrier of the lowest single hop that was found from where it came to rest, in eV", "methods_and_checks": ["Plane-wave PAW DFT, on paths that a learned potential proposed, in cells of 100 to 120 atoms that learned potentials quenched. The other methods are single points on them, and PBEsol's and RPBE's are scaled to their own volumes. This missed its check. In 16 scored cases in glasses of metals alone, the main method's mean barrier was on average 48% from the measured activation energy of diffusion (Hahn et al., 1987; Dörner and Mehrer, 1991; Sharma et al., 1994; Faupel et al., 2003; Rigoni et al., 2024), and too low in all, where our mark was 20%. So these single hops' barriers and rates shouldn't be taken for those of long-range diffusion. Changes between guests in one glass were off by a mean of 0.18 eV, or 65% of their measured size, and 8 of the 8 over 0.3 eV had the right sign. Ag's mean barrier in CuZr was 32% over a doubtful measurement that we had set aside beforehand. No solution energy was checked. Sites differ, so in nitrides and carbides a case's mean solution energy has a standard error of about 0.24 eV (34% of its typical size), and its mean barrier one of 0.23 eV (18%). In other hosts those are 0.16 eV (26%) and 0.18 eV (16%)."], "members": [{"member": "Li", "note": "Its record has doubts on 1 of 6 places.", "r²SCAN": 1.36, "PBEsol": 1.37, "RPBE": 1.28}, {"member": "Be", "r²SCAN": 1.34, "PBEsol": 1.31, "RPBE": 1.22}, {"member": "Na", "note": "In 3 of 6 places it took a host atom's site.", "r²SCAN": 1.55, "PBEsol": 1.49, "RPBE": 1.43}, {"member": "Mg", "note": "In 2 of 6 places it took a host atom's site.", "r²SCAN": 1.61, "PBEsol": 1.57, "RPBE": 1.51}, {"member": "Al", "note": "In 2 of 6 places it took a host atom's site.", "r²SCAN": 1.5, "PBEsol": 1.45, "RPBE": 1.39}, {"member": "Si", "r²SCAN": 1.6, "PBEsol": 1.57, "RPBE": 1.45}, {"member": "P", "r²SCAN": 1.01, "PBEsol": 1.02, "RPBE": 0.92}, {"member": "K", "note": "In 2 of 6 places it took a host atom's site.", "r²SCAN": 2.33, "PBEsol": 2.24, "RPBE": 2.18}, {"member": "Ti", "note": "In 2 of 6 places it took a host atom's site.", "r²SCAN": 1.16, "PBEsol": 1.06, "RPBE": 1.05}, {"member": "V", "note": "In 2 of 6 places it took a host atom's site.", "r²SCAN": 1.31, "PBEsol": 1.29, "RPBE": 1.21}, {"member": "Cr"}, {"member": "Mn"}, {"member": "Fe"}, {"member": "Co"}, {"member": "Ni"}, {"member": "Zn", "note": "In 2 of 6 places it took a host atom's site. Its record has doubts on 1 of 6 places.", "r²SCAN": 1.37, "PBEsol": 1.37, "RPBE": 1.32}, {"member": "Ga", "note": "In 2 of 6 places it took a host atom's site.", "r²SCAN": 1.43, "PBEsol": 1.41, "RPBE": 1.36}, {"member": "Ge", "note": "In 2 of 6 places it took a host atom's site. Its record has doubts on 1 of 6 places.", "r²SCAN": 1.23, "PBEsol": 1.13, "RPBE": 1.14}, {"member": "Y", "note": "In 5 of 6 places it took a host atom's site. Its record has doubts on 1 of 6 places.", "r²SCAN": 2.63, "PBEsol": 2.61, "RPBE": 2.48}, {"member": "Zr", "note": "In 1 of 6 places it took a host atom's site.", "r²SCAN": 1.54, "PBEsol": 1.46, "RPBE": 1.43}, {"member": "Nb", "note": "In 3 of 6 places it took a host atom's site.", "PBEsol": 1.69, "RPBE": 1.55}, {"member": "Mo", "note": "In 2 of 6 places it took a host atom's site.", "r²SCAN": 1.38, "PBEsol": 1.46, "RPBE": 1.3}, {"member": "Ru", "note": "In 2 of 6 places it took a host atom's site.", "r²SCAN": 1.35, "PBEsol": 1.39, "RPBE": 1.28}, {"member": "Rh", "note": "In 2 of 6 places it took a host atom's site.", "r²SCAN": 1.34, "PBEsol": 1.38, "RPBE": 1.27}, {"member": "Pd", "note": "In 3 of 6 places it took a host atom's site.", "PBEsol": 1.71, "RPBE": 1.56}, {"member": "Ag", "note": "In 2 of 6 places it took a host atom's site. Its record has doubts on 1 of 6 places.", "r²SCAN": 2.17, "PBEsol": 2.07, "RPBE": 2.0}, {"member": "In", "note": "In 2 of 6 places it took a host atom's site.", "r²SCAN": 1.65, "PBEsol": 1.55, "RPBE": 1.49}, {"member": "Sn", "note": "In 2 of 6 places it took a host atom's site. Its record has doubts on 1 of 6 places.", "r²SCAN": 1.61, "PBEsol": 1.52, "RPBE": 1.49}, {"member": "Sb", "note": "In 2 of 6 places it took a host atom's site.", "PBEsol": 1.65, "RPBE": 1.52}, {"member": "La", "note": "In 3 of 6 places it took a host atom's site. Its record has doubts on 2 of 6 places.", "r²SCAN": 2.24, "PBEsol": 2.33, "RPBE": 2.15}, {"member": "Hf", "note": "In 1 of 6 places it took a host atom's site.", "r²SCAN": 1.54, "PBEsol": 1.36, "RPBE": 1.39}, {"member": "Ta", "note": "In 2 of 6 places it took a host atom's site. Its record has doubts on 1 of 6 places.", "r²SCAN": 1.33, "PBEsol": 1.28, "RPBE": 1.21}, {"member": "W", "note": "In 2 of 6 places it took a host atom's site.", "PBEsol": 1.67, "RPBE": 1.51}, {"member": "Re", "note": "In 2 of 6 places it took a host atom's site.", "r²SCAN": 1.58, "PBEsol": 1.59, "RPBE": 1.49}, {"member": "Ir", "note": "In 3 of 6 places it took a host atom's site.", "r²SCAN": 1.48, "PBEsol": 1.5, "RPBE": 1.38}, {"member": "Pt", "note": "In 2 of 6 places it took a host atom's site.", "r²SCAN": 1.4, "PBEsol": 1.41, "RPBE": 1.32}, {"member": "Au", "note": "In 2 of 6 places it took a host atom's site.", "PBEsol": 1.84, "RPBE": 1.68}, {"member": "Bi", "note": "In 3 of 6 places it took a host atom's site.", "r²SCAN": 1.63, "RPBE": 1.56}]}, {"quantity": "the mean energy at that hop's top, against the guest's element, in eV", "methods_and_checks": ["Plane-wave PAW DFT, on paths that a learned potential proposed, in cells of 100 to 120 atoms that learned potentials quenched. The other methods are single points on them, and PBEsol's and RPBE's are scaled to their own volumes. This missed its check. In 16 scored cases in glasses of metals alone, the main method's mean barrier was on average 48% from the measured activation energy of diffusion (Hahn et al., 1987; Dörner and Mehrer, 1991; Sharma et al., 1994; Faupel et al., 2003; Rigoni et al., 2024), and too low in all, where our mark was 20%. So these single hops' barriers and rates shouldn't be taken for those of long-range diffusion. Changes between guests in one glass were off by a mean of 0.18 eV, or 65% of their measured size, and 8 of the 8 over 0.3 eV had the right sign. Ag's mean barrier in CuZr was 32% over a doubtful measurement that we had set aside beforehand. No solution energy was checked. Sites differ, so in nitrides and carbides a case's mean solution energy has a standard error of about 0.24 eV (34% of its typical size), and its mean barrier one of 0.23 eV (18%). In other hosts those are 0.16 eV (26%) and 0.18 eV (16%)."], "members": [{"member": "Li", "note": "Its record has doubts on 1 of 6 places.", "r²SCAN": 1.72, "PBEsol": 1.68, "RPBE": 1.65}, {"member": "Be", "r²SCAN": 0.58, "PBEsol": 0.49, "RPBE": 0.48}, {"member": "Na", "note": "In 3 of 6 places it took a host atom's site.", "r²SCAN": 4.16, "PBEsol": 4.09, "RPBE": 4.11}, {"member": "Mg", "note": "In 2 of 6 places it took a host atom's site.", "r²SCAN": 2.53, "PBEsol": 2.45, "RPBE": 2.42}, {"member": "Al", "note": "In 2 of 6 places it took a host atom's site.", "r²SCAN": 0.96, "PBEsol": 0.88, "RPBE": 0.89}, {"member": "Si", "r²SCAN": 0.63, "PBEsol": 0.38, "RPBE": 0.55}, {"member": "P", "r²SCAN": -0.19, "PBEsol": -0.39, "RPBE": -0.13}, {"member": "K", "note": "In 2 of 6 places it took a host atom's site.", "r²SCAN": 7.33, "PBEsol": 7.03, "RPBE": 7.27}, {"member": "Ti", "note": "In 2 of 6 places it took a host atom's site.", "r²SCAN": 1.01, "PBEsol": 0.76, "RPBE": 0.93}, {"member": "V", "note": "In 2 of 6 places it took a host atom's site.", "r²SCAN": 1.41, "PBEsol": 1.27, "RPBE": 1.31}, {"member": "Cr"}, {"member": "Mn"}, {"member": "Fe"}, {"member": "Co"}, {"member": "Ni"}, {"member": "Zn", "note": "In 2 of 6 places it took a host atom's site. Its record has doubts on 1 of 6 places.", "r²SCAN": 1.58, "PBEsol": 1.49, "RPBE": 1.6}, {"member": "Ga", "note": "In 2 of 6 places it took a host atom's site.", "r²SCAN": 1.2, "PBEsol": 1.07, "RPBE": 1.24}, {"member": "Ge", "note": "In 2 of 6 places it took a host atom's site. Its record has doubts on 1 of 6 places.", "r²SCAN": 1.13, "PBEsol": 0.74, "RPBE": 1.06}, {"member": "Y", "note": "In 5 of 6 places it took a host atom's site. Its record has doubts on 1 of 6 places.", "r²SCAN": 3.73, "PBEsol": 3.42, "RPBE": 3.5}, {"member": "Zr", "note": "In 1 of 6 places it took a host atom's site.", "r²SCAN": 1.94, "PBEsol": 1.61, "RPBE": 1.79}, {"member": "Nb", "note": "In 3 of 6 places it took a host atom's site.", "r²SCAN": 2.1, "PBEsol": 1.9, "RPBE": 1.94}, {"member": "Mo", "note": "In 2 of 6 places it took a host atom's site.", "r²SCAN": 2.04, "PBEsol": 1.75, "RPBE": 1.82}, {"member": "Ru", "note": "In 2 of 6 places it took a host atom's site.", "r²SCAN": 1.33, "PBEsol": 1.31, "RPBE": 1.24}, {"member": "Rh", "note": "In 2 of 6 places it took a host atom's site.", "r²SCAN": 0.76, "PBEsol": 0.68, "RPBE": 0.68}, {"member": "Pd", "note": "In 3 of 6 places it took a host atom's site.", "PBEsol": 1.41, "RPBE": 1.45}, {"member": "Ag", "note": "In 2 of 6 places it took a host atom's site. Its record has doubts on 1 of 6 places.", "r²SCAN": 3.44, "PBEsol": 3.05, "RPBE": 3.19}, {"member": "In", "note": "In 2 of 6 places it took a host atom's site.", "r²SCAN": 2.84, "PBEsol": 2.6, "RPBE": 2.84}, {"member": "Sn", "note": "In 2 of 6 places it took a host atom's site. Its record has doubts on 1 of 6 places.", "r²SCAN": 2.45, "PBEsol": 2.19, "RPBE": 2.4}, {"member": "Sb", "note": "In 2 of 6 places it took a host atom's site.", "r²SCAN": 2.58, "PBEsol": 2.26, "RPBE": 2.47}, {"member": "La", "note": "In 3 of 6 places it took a host atom's site. Its record has doubts on 2 of 6 places.", "r²SCAN": 4.28, "PBEsol": 3.9, "RPBE": 4.01}, {"member": "Hf", "note": "In 1 of 6 places it took a host atom's site.", "r²SCAN": 1.87, "PBEsol": 1.56, "RPBE": 1.75}, {"member": "Ta", "note": "In 2 of 6 places it took a host atom's site. Its record has doubts on 1 of 6 places.", "r²SCAN": 1.83, "RPBE": 1.67}, {"member": "W", "note": "In 2 of 6 places it took a host atom's site.", "r²SCAN": 2.46, "PBEsol": 2.16, "RPBE": 2.21}, {"member": "Re", "note": "In 2 of 6 places it took a host atom's site.", "r²SCAN": 2.19, "PBEsol": 2.06, "RPBE": 2.04}, {"member": "Ir", "note": "In 3 of 6 places it took a host atom's site.", "r²SCAN": 0.77, "PBEsol": 0.76, "RPBE": 0.69}, {"member": "Pt", "note": "In 2 of 6 places it took a host atom's site.", "r²SCAN": 0.66, "PBEsol": 0.57, "RPBE": 0.6}, {"member": "Au", "note": "In 2 of 6 places it took a host atom's site.", "PBEsol": 2.15, "RPBE": 2.21}, {"member": "Bi", "note": "In 3 of 6 places it took a host atom's site.", "r²SCAN": 4.0, "PBEsol": 3.61, "RPBE": 3.87}]}]}